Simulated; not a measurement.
{"material": "amorphous Si₆₄La₂₈Al₈ oxynitride with 31% N", "family": "silicate glasses and oxynitrides", "design": {"base": "Si", "second": "Al", "second_percent": 8, "third": "La", "third_percent": 28, "fourth": null, "fourth_percent": 0, "nitrogen": 31}, "nominal_atomic_percent": {"Al": 3.11, "La": 10.87, "N": 18.96, "O": 42.21, "Si": 24.85}, "method": "One cell of this glass, which learned potentials quenched from the melt and DFT then relaxed. One cell's values scatter about the glass's. Springs kept the hot anions from pairing. So fast a quench leaves more disorder than a real glass has, and the composition may really crystallise or unmix. VASP then calculated the cells in r²SCAN+rVV10 at one k-point, without spin. A cell counts as relaxed if no force is over 0.15 eV/Å. A learned potential proposes how the ions follow a strain or a field, and directions in which it slides are pinned. That can leave one cell's modulus a fifth too high. The moduli are Voigt's averages, an upper bound. Neighbours are counted within 1.32 times the cation's usual distance to its three nearest anions, and their means are over the cations. The mean bond length averages each kind of bond's median. The formation energy is from the elements' crystals and molecules, whose runs had their own cutoff and k-meshes, with no correction. The electrons' responses are plain r²SCAN's. The spectrum is of independent electrons on a finer mesh, with the empty bands raised by HSE06's shift. Tauc's line is fitted where α is 30,000 to 200,000 per cm, and no gap is given where it ends well below the cells' lowest transitions. The index is at 633 nm, from ε∞ in a finite field, with that spectrum's dispersion.", "check_against_measurements": {"summary": "Against measurements on dense films and bulk glasses of oxides and oxynitrides, this method's mean error, and its root-mean-square error in a change, were: density 1% low and 5% (45 cases); Young's modulus 18% low and 21% (29 cases); index 1% high and 3% (34 cases); dielectric constant κ 3% low and 37% (76 cases); Tauc gap 13% low and 23% (31 cases, and 1 with no value). Over amorphous materials of all sorts, they were 1% high and 2% for 50 bond lengths, and 1% high and 13% for 53 coordination numbers. No formation energy or thermal conductivity was compared.", "properties": {"density": {"bar": "met", "least_change_taken_as_resolved": "12%"}, "Young's modulus": {"bar": "missed, with an error in a change of 21% (23% among films), against a bar of 11% and 64% for predicting no change", "least_change_taken_as_resolved": "26%"}, "refractive index": {"bar": "missed, with an error in a change of 4.1% among films, against a bar of 3.5% and 19% for predicting no change", "least_change_taken_as_resolved": "7%"}, "dielectric constant κ": {"bar": "missed, with an error in a change of 37% (45% among films), against a bar of 15% and 90% for predicting no change", "least_change_taken_as_resolved": "45%"}, "Tauc gap": {"bar": "missed, with an error in a change of 23%, against a bar of 9% and 39% for predicting no change", "least_change_taken_as_resolved": "26%"}, "mean bond length": {"bar": "missed, with an error in a change of 2.7% among films, against a bar of 2% and 22% for predicting no change", "least_change_taken_as_resolved": "4%"}, "mean coordination number": {"bar": "missed, with an error in a change of 13% (15% among films), against a bar of 10% and 69% for predicting no change", "least_change_taken_as_resolved": "17%"}}}, "atoms_in_the_cell": {"Al": 3, "La": 11, "N": 20, "O": 43, "Si": 26}, "density_g_per_cm3": 3.775, "youngs_modulus_gpa": 86.43, "mean_coordination": 4.775, "mean_bond_length_angstrom": 2.025, "formation_energy_ev_per_atom": -2.587, "static_dielectric_constant": 11.058, "refractive_index": 1.819, "tauc_gap_ev": 4.75, "bulk_modulus_gpa": 64.697, "shear_modulus_gpa": 33.832, "electronic_dielectric_constant": 3.236, "hse06_gap_between_levels_at_gamma_ev": 4.61, "failures": [], "structure_from_the_learned_potential": {"cubic_cell_side_angstrom": 11.34, "positions_angstrom": {"Al": [[8.794, 7.111, 9.823], [0.661, 11.315, 7.451], [1.397, 10.883, 11.303]], "La": [[9.081, 11.027, 4.841], [3.171, 4.857, 5.391], [0.024, 5.799, 7.702], [7.734, 3.973, 8.226], [5.889, 1.627, 5.821], [2.897, 8.302, 1.319], [11.006, 2.167, 1.725], [1.132, 2.55, 9.478], [6.912, 4.627, 1.98], [4.161, 7.747, 8.269], [8.414, 8.406, 2.23]], "N": [[2.909, 4.187, 2.951], [4.771, 4.242, 0.823], [4.125, 0.302, 6.816], [0.352, 7.417, 5.977], [1.155, 8.891, 3.809], [0.528, 5.031, 10.13], [8.401, 9.632, 6.798], [2.507, 9.188, 6.405], [5.131, 8.822, 11.317], [5.757, 5.685, 4.135], [9.659, 7.421, 8.28], [10.93, 5.049, 1.148], [3.352, 7.226, 4.384], [11.179, 9.696, 7.416], [11.152, 0.096, 3.46], [1.524, 0.312, 5.83], [10.03, 3.864, 6.843], [10.585, 9.215, 1.799], [10.733, 1.992, 5.283], [3.648, 10.094, 4.416]], "O": [[10.964, 1.36, 7.916], [0.11, 9.898, 10.644], [9.464, 8.002, 11.192], [0.738, 7.513, 0.228], [11.229, 6.595, 3.404], [7.557, 1.523, 4.191], [5.44, 3.112, 7.574], [6.854, 6.837, 0.977], [1.984, 0.116, 8.636], [1.687, 7.567, 8.276], [4.934, 0.251, 0.274], [10.367, 4.142, 3.735], [4.915, 6.389, 10.441], [4.046, 2.529, 4.673], [4.563, 10.626, 9.212], [5.477, 11.006, 2.784], [3.949, 4.306, 9.523], [5.508, 8.436, 3.235], [4.308, 6.483, 2.066], [9.123, 5.337, 10.15], [9.765, 8.664, 4.31], [6.365, 1.827, 1.853], [3.734, 1.813, 9.142], [1.093, 1.253, 11.329], [0.897, 4.529, 5.548], [1.575, 2.026, 3.62], [3.714, 1.576, 2.191], [1.632, 10.394, 1.681], [2.683, 3.546, 7.486], [10.292, 2.947, 10.766], [4.935, 6.149, 6.733], [2.888, 10.015, 10.958], [6.462, 10.097, 5.05], [7.103, 7.516, 9.784], [8.406, 1.691, 6.998], [8.769, 2.449, 1.997], [8.256, 11.1, 2.48], [6.564, 4.253, 10.206], [8.794, 5.973, 2.589], [2.388, 5.772, 0.772], [7.273, 4.953, 6.328], [5.674, 8.982, 7.326], [7.014, 7.531, 5.625]], "Si": [[5.092, 4.73, 10.604], [3.618, 0.345, 8.403], [5.071, 0.85, 1.75], [3.124, 2.577, 3.335], [3.57, 5.002, 1.682], [6.07, 7.454, 11.033], [0.87, 5.86, 0.222], [10.309, 5.468, 2.739], [9.95, 2.152, 6.856], [4.796, 6.947, 3.581], [10.36, 4.548, 10.848], [5.249, 9.901, 3.926], [4.017, 3.224, 8.323], [6.911, 8.995, 6.34], [11.199, 7.876, 4.438], [1.074, 8.505, 7.074], [2.622, 8.679, 4.717], [10.867, 3.751, 5.284], [6.275, 6.055, 5.739], [4.503, 10.255, 10.794], [7.776, 1.306, 2.585], [0.407, 10.031, 2.723], [0.672, 1.028, 4.594], [9.686, 8.878, 7.514], [10.866, 8.726, 0.234], [3.011, 10.808, 5.885]]}}, "structure_relaxed_by_dft": {"cubic_cell_side_angstrom": 11.331, "positions_angstrom": {"Al": [[8.776, 7.104, 9.811], [0.665, 11.296, 7.453], [1.41, 10.864, 11.27]], "La": [[9.082, 11.016, 4.838], [3.119, 4.892, 5.374], [11.322, 5.79, 7.707], [7.717, 3.932, 8.242], [5.896, 1.61, 5.825], [2.895, 8.293, 1.376], [11.025, 2.153, 1.706], [1.142, 2.55, 9.458], [6.877, 4.627, 1.997], [4.159, 7.748, 8.277], [8.402, 8.396, 2.227]], "N": [[2.885, 4.2, 2.95], [4.745, 4.213, 0.813], [4.121, 0.306, 6.812], [0.379, 7.395, 5.958], [1.15, 8.885, 3.796], [0.548, 5.019, 10.118], [8.393, 9.648, 6.794], [2.508, 9.174, 6.397], [5.146, 8.821, 0.017], [5.76, 5.687, 4.151], [9.652, 7.432, 8.275], [10.922, 5.032, 1.144], [3.346, 7.237, 4.325], [11.176, 9.678, 7.4], [11.148, 0.108, 3.451], [1.522, 0.306, 5.832], [10.017, 3.838, 6.868], [10.568, 9.214, 1.792], [10.723, 1.973, 5.294], [3.651, 10.089, 4.408]], "O": [[10.952, 1.342, 7.92], [0.11, 9.889, 10.622], [9.452, 7.985, 11.181], [0.733, 7.509, 0.231], [11.229, 6.576, 3.383], [7.553, 1.547, 4.183], [5.429, 3.116, 7.554], [6.86, 6.826, 0.98], [1.987, 0.097, 8.639], [1.699, 7.528, 8.256], [4.919, 0.257, 0.271], [10.354, 4.117, 3.732], [4.895, 6.395, 10.454], [4.078, 2.556, 4.658], [4.556, 10.617, 9.217], [5.473, 11.021, 2.786], [3.934, 4.329, 9.495], [5.519, 8.436, 3.221], [4.344, 6.46, 2.053], [9.138, 5.329, 10.103], [9.761, 8.645, 4.3], [6.373, 1.833, 1.838], [3.724, 1.825, 9.128], [1.123, 1.255, 11.309], [0.86, 4.537, 5.55], [1.585, 2.038, 3.641], [3.705, 1.59, 2.185], [1.618, 10.386, 1.664], [2.668, 3.562, 7.462], [10.297, 2.934, 10.729], [4.908, 6.154, 6.727], [2.894, 9.972, 10.961], [6.464, 10.095, 5.041], [7.086, 7.511, 9.772], [8.391, 1.649, 6.983], [8.796, 2.418, 1.981], [8.234, 11.075, 2.504], [6.551, 4.281, 10.188], [8.781, 5.948, 2.594], [2.386, 5.797, 0.793], [7.276, 4.977, 6.371], [5.662, 8.996, 7.329], [7.009, 7.536, 5.643]], "Si": [[5.07, 4.733, 10.596], [3.619, 0.346, 8.399], [5.064, 0.868, 1.742], [3.127, 2.593, 3.334], [3.567, 4.998, 1.678], [6.063, 7.45, 11.034], [0.873, 5.858, 0.222], [10.3, 5.442, 2.734], [9.934, 2.128, 6.861], [4.811, 6.942, 3.568], [10.363, 4.536, 10.829], [5.25, 9.902, 3.916], [4.005, 3.238, 8.302], [6.902, 9.005, 6.347], [11.201, 7.855, 4.423], [1.081, 8.48, 7.061], [2.617, 8.677, 4.707], [10.833, 3.732, 5.292], [6.269, 6.06, 5.756], [4.505, 10.236, 10.797], [7.777, 1.303, 2.581], [0.397, 10.026, 2.716], [0.679, 1.027, 4.594], [9.673, 8.888, 7.517], [10.855, 8.719, 0.229], [3.012, 10.797, 5.882]]}}, "run_times": ["melt and quench on the learned potential PET-MAD-S 1.6 (with VASP's single points, to correct its pressure), 6 runs (98 to 103 atoms): 7,264 to 8,585 s each on 4 vCPUs (AMD EPYC).", "r²SCAN+rVV10 relaxation in VASP, 6 runs (98 to 103 atoms): 549 to 1,839 s each on 16 vCPUs (AMD EPYC).", "r²SCAN response to a field in VASP, 4 runs (98 to 103 atoms): 2,253 to 3,678 s each on 16 vCPUs (AMD EPYC).", "r²SCAN response to a field in VASP (again, by damped steps, as the Born charges had missed their sum rule), 2 runs (103 atoms): 2,544 to 3,532 s each on 16 vCPUs (AMD EPYC, Intel Xeon).", "r²SCAN+rVV10 force constants in VASP, 4 runs (98 to 103 atoms): 754 to 1,292 s each on 16 vCPUs (AMD EPYC).", "r²SCAN+rVV10 elastic constants in VASP, 6 runs (98 to 103 atoms): 1,453 to 2,082 s each on 16 vCPUs (AMD EPYC).", "HSE06 levels in VASP, 4 runs (98 to 103 atoms): 138 to 309 s each on 16 vCPUs (AMD EPYC).", "r²SCAN optical spectrum in VASP, 4 runs (98 to 103 atoms): 1,005 to 1,449 s each on 16 vCPUs (AMD EPYC, Intel Xeon)."]}